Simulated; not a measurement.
{"formula": "Y14Ge4O29F5", "space_group": "P1", "property": "electric field gradients and quadrupole couplings", "method": {"name": "r²SCAN", "program": "dft", "known_error": "In our tests on 74 crystals, none a known magnet or with a U, 83 quadrupole couplings lay typically 10% from the measured ones, but small ones can be far off, and in four salts with nearly degenerate d orbitals Fe's Mössbauer splittings were mostly 1.6 to 3 times too large."}, "notes": ["The gradients are for atoms at rest. Vzz is the tensor's principal value of largest size. A coupling is the size of eQVzz/h, for the isotope's tabulated quadrupole moment Q (Stone, IAEA, INDC(NDS)-0833, 2021). A site's number counts its element's sites in the structure's order.", "The gradients are those of the magnetic state, whose order, uneven filling of the orbitals or slight distortion can give a site a gradient or an asymmetry that the structure's symmetry forbids. Where it makes a site's atoms differ, the largest is given. An NQR line leaves out the hyperfine field of that order, which would split it.", "The remaining notes are on the crystal's structure and ground state.", "Where the moments lie on non-metals, the gap in r²SCAN can be far narrower than a hybrid functional's.", "r²SCAN can choose the wrong magnetic order, or give one to a crystal that really has none."], "caution": "Some of these results are doubtful; see the notes after them.", "values": {"sites": {"Y1": {"Vzz_1e21_V_per_m2": -4.94, "asymmetry": 0.9}, "Y2": {"Vzz_1e21_V_per_m2": 4.82, "asymmetry": 0.94}, "Y3": {"Vzz_1e21_V_per_m2": 15.4, "asymmetry": 0.62}, "Y4": {"Vzz_1e21_V_per_m2": -3.5, "asymmetry": 0.18}, "Y5": {"Vzz_1e21_V_per_m2": -4.62, "asymmetry": 0.78}, "Y6": {"Vzz_1e21_V_per_m2": -10.7, "asymmetry": 0.48}, "Y7": {"Vzz_1e21_V_per_m2": -7.43, "asymmetry": 0.11}, "Y8": {"Vzz_1e21_V_per_m2": -6.21, "asymmetry": 0.95}, "Y9": {"Vzz_1e21_V_per_m2": -8.7, "asymmetry": 0.06}, "Y10": {"Vzz_1e21_V_per_m2": 16.1, "asymmetry": 0.53}, "Y11": {"Vzz_1e21_V_per_m2": -8.04, "asymmetry": 0.38}, "Y12": {"Vzz_1e21_V_per_m2": -9.59, "asymmetry": 0.38}, "Y13": {"Vzz_1e21_V_per_m2": -8.76, "asymmetry": 0.33}, "Y14": {"Vzz_1e21_V_per_m2": -9.58, "asymmetry": 0.45}, "Ge1": {"Vzz_1e21_V_per_m2": 4.55, "asymmetry": 0.07, "isotope": "73Ge", "quadrupole_coupling_size_MHz": 21.5, "highest_NQR_line_MHz": 3.59}, "Ge2": {"Vzz_1e21_V_per_m2": 5.48, "asymmetry": 0.28, "isotope": "73Ge", "quadrupole_coupling_size_MHz": 26.0, "highest_NQR_line_MHz": 4.3}, "Ge3": {"Vzz_1e21_V_per_m2": 4.43, "asymmetry": 0.29, "isotope": "73Ge", "quadrupole_coupling_size_MHz": 21.0, "highest_NQR_line_MHz": 3.47}, "Ge4": {"Vzz_1e21_V_per_m2": 4.92, "asymmetry": 0.28, "isotope": "73Ge", "quadrupole_coupling_size_MHz": 23.3, "highest_NQR_line_MHz": 3.86}, "O1": {"Vzz_1e21_V_per_m2": 8.45, "asymmetry": 0.24, "Vzz_axis": "towards a neighbouring Ge", "isotope": "17O", "quadrupole_coupling_size_MHz": 5.23, "highest_NQR_line_MHz": 1.55}, "O2": {"Vzz_1e21_V_per_m2": 8.38, "asymmetry": 0.24, "Vzz_axis": "towards a neighbouring Ge", "isotope": "17O", "quadrupole_coupling_size_MHz": 5.19, "highest_NQR_line_MHz": 1.54}, "O3": {"Vzz_1e21_V_per_m2": 17.2, "asymmetry": 0.18, "Vzz_axis": "at 55° to its shortest bond (to Y)", "isotope": "17O", "quadrupole_coupling_size_MHz": 10.7, "highest_NQR_line_MHz": 3.18}, "O4": {"Vzz_1e21_V_per_m2": -1.2, "asymmetry": 0.4, "Vzz_axis": "towards a neighbouring Y", "isotope": "17O", "quadrupole_coupling_size_MHz": 0.741, "highest_NQR_line_MHz": 0.216}, "O5": {"Vzz_1e21_V_per_m2": 8.28, "asymmetry": 0.09, "Vzz_axis": "towards a neighbouring O", "isotope": "17O", "quadrupole_coupling_size_MHz": 5.13, "highest_NQR_line_MHz": 1.54}, "O6": {"Vzz_1e21_V_per_m2": 8.68, "asymmetry": 0.14, "Vzz_axis": "towards a neighbouring Ge", "isotope": "17O", "quadrupole_coupling_size_MHz": 5.38, "highest_NQR_line_MHz": 1.61}, "O7": {"Vzz_1e21_V_per_m2": 8.21, "asymmetry": 0.08, "Vzz_axis": "towards a neighbouring Ge", "isotope": "17O", "quadrupole_coupling_size_MHz": 5.08, "highest_NQR_line_MHz": 1.52}, "O8": {"Vzz_1e21_V_per_m2": 8.27, "asymmetry": 0.14, "Vzz_axis": "towards a neighbouring Ge", "isotope": "17O", "quadrupole_coupling_size_MHz": 5.12, "highest_NQR_line_MHz": 1.53}, "O9": {"Vzz_1e21_V_per_m2": 8.25, "asymmetry": 0.17, "Vzz_axis": "towards a neighbouring Ge", "isotope": "17O", "quadrupole_coupling_size_MHz": 5.1, "highest_NQR_line_MHz": 1.52}, "O10": {"Vzz_1e21_V_per_m2": 1.54, "asymmetry": 0.98, "isotope": "17O", "quadrupole_coupling_size_MHz": 0.953, "highest_NQR_line_MHz": 0.253}, "O11": {"Vzz_1e21_V_per_m2": -1.19, "asymmetry": 0.44, "Vzz_axis": "at 86° to its shortest bond (to Y)", "isotope": "17O", "quadrupole_coupling_size_MHz": 0.736, "highest_NQR_line_MHz": 0.213}, "O12": {"Vzz_1e21_V_per_m2": 24.2, "asymmetry": 0.1, "Vzz_axis": "at 86° to its shortest bond (to Y)", "isotope": "17O", "quadrupole_coupling_size_MHz": 15.0, "highest_NQR_line_MHz": 4.48}, "O13": {"Vzz_1e21_V_per_m2": 8.9, "asymmetry": 0.33, "Vzz_axis": "towards a neighbouring Ge", "isotope": "17O", "quadrupole_coupling_size_MHz": 5.51, "highest_NQR_line_MHz": 1.62}, "O14": {"Vzz_1e21_V_per_m2": 9.12, "asymmetry": 0.29, "Vzz_axis": "towards a neighbouring Ge", "isotope": "17O", "quadrupole_coupling_size_MHz": 5.64, "highest_NQR_line_MHz": 1.67}, "O15": {"Vzz_1e21_V_per_m2": 9.33, "asymmetry": 0.33, "Vzz_axis": "towards a neighbouring Ge", "isotope": "17O", "quadrupole_coupling_size_MHz": 5.78, "highest_NQR_line_MHz": 1.7}, "O16": {"Vzz_1e21_V_per_m2": 9.01, "asymmetry": 0.37, "Vzz_axis": "towards a neighbouring Ge", "isotope": "17O", "quadrupole_coupling_size_MHz": 5.58, "highest_NQR_line_MHz": 1.63}, "O17": {"Vzz_1e21_V_per_m2": 23.7, "asymmetry": 0.12, "Vzz_axis": "at 89° to its shortest bond (to Y)", "isotope": "17O", "quadrupole_coupling_size_MHz": 14.7, "highest_NQR_line_MHz": 4.39}, "O18": {"Vzz_1e21_V_per_m2": 24.2, "asymmetry": 0.11, "Vzz_axis": "at 87° to its shortest bond (to Y)", "isotope": "17O", "quadrupole_coupling_size_MHz": 15.0, "highest_NQR_line_MHz": 4.48}, "O19": {"Vzz_1e21_V_per_m2": -1.24, "asymmetry": 0.4, "Vzz_axis": "at 58° to its shortest bond (to Y)", "isotope": "17O", "quadrupole_coupling_size_MHz": 0.768, "highest_NQR_line_MHz": 0.224}, "O20": {"Vzz_1e21_V_per_m2": -1.2, "asymmetry": 0.12, "Vzz_axis": "towards a neighbouring Y", "isotope": "17O", "quadrupole_coupling_size_MHz": 0.74, "highest_NQR_line_MHz": 0.221}, "O21": {"Vzz_1e21_V_per_m2": 8.17, "asymmetry": 0.16, "Vzz_axis": "towards a neighbouring Ge", "isotope": "17O", "quadrupole_coupling_size_MHz": 5.06, "highest_NQR_line_MHz": 1.51}, "O22": {"Vzz_1e21_V_per_m2": 8.28, "asymmetry": 0.16, "Vzz_axis": "towards a neighbouring Ge", "isotope": "17O", "quadrupole_coupling_size_MHz": 5.12, "highest_NQR_line_MHz": 1.53}, "O23": {"Vzz_1e21_V_per_m2": 7.82, "asymmetry": 0.18, "Vzz_axis": "towards a neighbouring Ge", "isotope": "17O", "quadrupole_coupling_size_MHz": 4.84, "highest_NQR_line_MHz": 1.44}, "O24": {"Vzz_1e21_V_per_m2": 8.22, "asymmetry": 0.2, "Vzz_axis": "towards a neighbouring Ge", "isotope": "17O", "quadrupole_coupling_size_MHz": 5.09, "highest_NQR_line_MHz": 1.51}, "O25": {"Vzz_1e21_V_per_m2": -1.28, "asymmetry": 0.88, "Vzz_axis": "along c", "isotope": "17O", "quadrupole_coupling_size_MHz": 0.794, "highest_NQR_line_MHz": 0.214}, "O26": {"Vzz_1e21_V_per_m2": -1.22, "asymmetry": 0.78, "Vzz_axis": "towards a neighbouring Y", "isotope": "17O", "quadrupole_coupling_size_MHz": 0.758, "highest_NQR_line_MHz": 0.208}, "O27": {"Vzz_1e21_V_per_m2": 9.18, "asymmetry": 0.28, "Vzz_axis": "towards a neighbouring Ge", "isotope": "17O", "quadrupole_coupling_size_MHz": 5.68, "highest_NQR_line_MHz": 1.68}, "O28": {"Vzz_1e21_V_per_m2": 25.7, "asymmetry": 0.05, "Vzz_axis": "at 87° to its shortest bond (to Y)", "isotope": "17O", "quadrupole_coupling_size_MHz": 15.9, "highest_NQR_line_MHz": 4.76}, "O29": {"Vzz_1e21_V_per_m2": 8.81, "asymmetry": 0.24, "Vzz_axis": "towards a neighbouring Ge", "isotope": "17O", "quadrupole_coupling_size_MHz": 5.45, "highest_NQR_line_MHz": 1.62}, "F1": {"Vzz_1e21_V_per_m2": 2.51, "asymmetry": 0.98}, "F2": {"Vzz_1e21_V_per_m2": 2.74, "asymmetry": 0.8}, "F3": {"Vzz_1e21_V_per_m2": 2.26, "asymmetry": 0.35}, "F4": {"Vzz_1e21_V_per_m2": 2.98, "asymmetry": 0.65}, "F5": {"Vzz_1e21_V_per_m2": 2.74, "asymmetry": 0.78}}}, "structure": {"cell": {"a": 5.582, "b": 10.894, "c": 12.131, "alpha": 90.26, "beta": 90.02, "gamma": 79.62}, "sites": [["Y", "1a", 0, 0, 0], ["Y", "1a", -0.0027, 1.0003, 0.2879], ["Y", "1a", 0.0532, 0.3313, 0.6508], ["Y", "1a", 0.1106, 0.6576, 0.9954], ["Y", "1a", 0.1084, 0.6595, 0.2857], ["Y", "1a", 0.1922, 0.0091, 0.6437], ["Y", "1a", 0.4263, 0.1563, 0.1447], ["Y", "1a", 0.5072, 0.504, 0.7906], ["Y", "1a", 0.4919, 0.5045, 0.5011], ["Y", "1a", 0.5516, 0.8293, 0.1422], ["Y", "1a", 0.6173, 0.161, 0.7875], ["Y", "1a", 0.6151, 0.162, 0.5011], ["Y", "1a", 0.6868, 0.505, 0.1425], ["Y", "1a", 0.9091, 0.6593, 0.6434], ["Ge", "1a", 0.0529, 0.3325, 0.3679], ["Ge", "1a", 0.0631, 0.33, 0.9236], ["Ge", "1a", 0.5502, 0.8318, 0.4204], ["Ge", "1a", 0.554, 0.8324, 0.8643], ["O", "1a", 0.1209, 0.1947, 0.0047], ["O", "1a", 0.1247, 0.195, 0.2885], ["O", "1a", 0.1245, 0.6238, 0.805], ["O", "1a", 0.2444, 0.9916, 0.1444], ["O", "1a", 0.2427, 0.5019, 0.6518], ["O", "1a", 0.3019, 0.3318, 0.8269], ["O", "1a", 0.2886, 0.3386, 0.4663], ["O", "1a", 0.3157, 0.8278, 0.961], ["O", "1a", 0.3103, 0.8278, 0.3248], ["O", "1a", 0.3559, 0.6643, 0.1423], ["O", "1a", 0.3676, 0.174, 0.6441], ["O", "1a", 0.4745, 0.5206, 0.3144], ["O", "1a", 0.4892, 0.9695, 0.7859], ["O", "1a", 0.487, 0.9682, 0.501], ["O", "1a", 0.6157, 0.7001, 0.78], ["O", "1a", 0.6157, 0.696, 0.5001], ["O", "1a", 0.6433, 0.1473, 0.3139], ["O", "1a", 0.6393, 0.141, 0.9742], ["O", "1a", 0.7406, 0.4888, 0.6432], ["O", "1a", 0.7483, 0.9937, 0.1438], ["O", "1a", 0.7979, 0.8314, 0.9593], ["O", "1a", 0.791, 0.8327, 0.3244], ["O", "1a", 0.8218, 0.3288, 0.8269], ["O", "1a", 0.8083, 0.3301, 0.4608], ["O", "1a", 0.8639, 0.1656, 0.6436], ["O", "1a", 0.8632, 0.6701, 0.1407], ["O", "1a", 0.9929, 0.4634, 0.0064], ["O", "1a", 1.1033, 0.8189, 0.6452], ["O", "1a", 0.9901, 0.464, 0.2821], ["F", "1a", 0.1191, 0.6289, 0.4698], ["F", "1a", 0.4876, 0.5319, 0.9705], ["F", "1a", 0.5333, 0.337, 0.1339], ["F", "1a", 0.9781, 0.0201, 0.4736], ["F", "1a", 0.9855, 0.0272, 0.8162]], "relaxed_in": "r²SCAN", "starting_structure": "a calculated one from the Materials Project"}, "ground_state": {"method": "r²SCAN", "program": "dft", "energy_above_hull_meV_per_atom": 108, "magnetic_order": "ferromagnetic", "kind_of_order_is_decided_in_this_method": false}, "notes_on_the_results": {"notes": ["By Löwdin's projections, O12's p orbital along the axis of Vzz holds 1.07 electrons, and the two across it 1.79 each on average; O18's p orbital along the axis of Vzz holds 1.07 electrons, and the two across it 1.79 each on average; O28's p orbital along the axis of Vzz holds 1.02 electrons, and the two across it 1.80 each on average. These counts move charge from anions to cations, so they compare only between sites with like neighbours, and to about 0.03 electron. In our tests such counts followed large changes of a gradient, but not always those of about 10%.", "Where the asymmetry is near 1, Vzz's sign and axis say little.", "The remaining notes are on the crystal's structure and ground state.", "The crystal's relaxation moved far from the starting structure.", "Started from a learned potential's guess instead, DFT relaxes the crystal into another form, with space group P1 and 13.96 Å³ per atom, which is 32 meV per atom lower, and which the energy above the hull doesn't count.", "The magnetic order is undecided, since the lowest states are too close to rank with confidence."]}, "run_times": {"this_property": ["r²SCAN single point with electric field gradients (52 atoms, 64 k-points, spin-polarised): 10 min on 16 vCPUs (Intel Xeon).", "r²SCAN single point (52 atoms, 64 k-points, spin-polarised): 15 min on 16 vCPUs (Intel Xeon).", "Together these used 6.6 vCPU-hours."]}}